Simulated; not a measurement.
{"formula": "Zr(HPO4)2", "space_group": "I4_1cd", "property": "spin–orbit splittings at the band edges", "method": {"name": "r²SCAN with spin–orbit coupling", "program": "dft", "known_error": "In our tests on 11 semiconductors with no atom heavier than tellurium, r²SCAN's split-off energies were typically 5% under the measured ones (in Carrier and Wei, arXiv:cond-mat/0403409), while its gaps are usually too narrow, and its spin splittings have had only one test against measurement (Sakano et al., arXiv:1205.3005)."}, "notes": ["The bands, and so the gap, were made self-consistent with spin–orbit coupling, with no atom moved.", "Coordinates of k are in the reciprocal axes of the conventional cell.", "The remaining notes are on the crystal's structure and ground state.", "The gap in r²SCAN is typically 20 to 30% too narrow, by our tests."], "values": {"r²SCAN_gap_without_the_coupling_eV": 5.22, "r²SCAN_gap_with_the_coupling_eV": 5.21, "valence_top_at": "zone-boundary point k = (1, 0, 0)", "conduction_bottom_at": "Γ", "valence_spin_splitting_meV": 0, "conduction_spin_splitting_meV": 0, "conduction_spin_splitting_coefficient_α_eV_Å": "under 0.05"}, "structure": {"cell": {"a": 11.334, "c": 10.802}, "sites": [["Zr", "8a", 0, 0, 0], ["H", "16b", 0.2065, 0.2366, 0.3417], ["P", "16b", 0.0393, 0.1963, 0.2528], ["O", "16b", 0.0053, 0.1293, 0.865], ["O", "16b", 0.0173, 0.3177, 0.7475], ["O", "16b", 0.0199, 0.1293, 0.1333], ["O", "16b", 0.1789, 0.21, 0.261]], "relaxed_in": "r²SCAN", "starting_structure": "a measured one from the Crystallography Open Database"}, "ground_state": {"method": "r²SCAN", "program": "dft", "energy_above_hull_meV_per_atom": 2, "magnetic_order": "none"}, "notes_on_the_results": {"notes": ["Without the coupling, neither edge is a threefold level that lies clear of the other bands, so no split-off energy is given.", "Spins at the valence edge: the band's two branches lie within 1 meV of each other. At the zone-boundary point k = (1, 0, 0) the level is fourfold, or nearly, so no one linear coefficient describes it.", "Spins at the conduction edge: the band's two branches lie within 1 meV of each other. Near Γ they have no splitting that is linear in k, or one with a coefficient under 0.05 eV Å."]}, "run_times": {"this_property": ["r²SCAN+SOC single point with band energies (52 atoms, 3×3×3 k-mesh, with a search for the band edges over many further k-points): 2.5 min on 16 vCPUs (AMD EPYC)."]}}